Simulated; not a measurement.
{"formula": "ZrRuSb", "space_group": "F-43m", "property": "orbital make-up of the electronic states", "method": {"name": "r²SCAN, with Löwdin's projections of the states", "program": "our DFT code", "known_error": "In our tests on 61 crystals, our DFT code and VASP agreed within 0.05 eV on a centre and 1 point on a share nine times in ten, but another choice of orbitals often changes a share by 10 to 60% of itself, and typically moves a centre by 0.1 eV, or by 0.3 for an early metal's d and 0.7 for a metal's p."}, "notes": ["Our DFT code projects the states on free atoms' orbitals, made orthogonal by Löwdin's method, and our own script averages over energy, so counts and shares are approximate.", "A shell's centre is the mean energy of the middle 80% of its filled states, over all its element's atoms, and its marks are the means around their 10% and 90% points. Its count includes its share of the bonds, so a formally empty shell has one too.", "Energies are from the Fermi level, and states are counted down to −12 eV, or −17 for Zr 4d, Sb 5s and Sb 5p. A shell may have gaps between its marks, so its centre is a mean and needn't be a level. Weight in a distant band can pull a mark far out, and the centre too.", "Densities of states are of both spins, and are converged to about 5%, except beside narrow peaks and in dips. Those at the Fermi level are averaged over about 0.1 eV, so beside a steep edge they take in its tail.", "The rest of the states lies in shells that aren't named, such as most elements' outer s, or in no orbital, as between the atoms. Most metals' empty p shells aren't projected on, so their neighbours' counts and shares take in part of that weight.", "These states are calculated without spin–orbit coupling, which would split Sb 5p."], "structure": {"cell": {"a": 6.314}, "sites": [["Zr", "4a", 0, 0, 0], ["Ru", "4c", 0.25, 0.25, 0.25], ["Sb", "4b", 0.5, 0.5, 0.5]], "relaxed_in": "r²SCAN", "starting_structure": "a calculated one from the Materials Project"}, "values": {"filled_shells": {"Zr 4d": {"electrons_per_atom": 2.9, "centre_eV": -1.8, "lower_mark_eV": -5.2, "upper_mark_eV": -0.2}, "Ru 4d": {"electrons_per_atom": 7.6, "centre_eV": -1.84, "lower_mark_eV": -3.8, "upper_mark_eV": -0.6}, "Sb 5s": {"electrons_per_atom": 1.5, "centre_eV": -9.7, "lower_mark_eV": -10.2, "upper_mark_eV": -6.6}, "Sb 5p": {"electrons_per_atom": 3.5, "centre_eV": -3.17, "lower_mark_eV": -4.6, "upper_mark_eV": -0.4}}, "states_at_the_fermi_level_per_eV_per_atom": 1.32, "mean_states_per_eV_per_atom_in_ranges_from_the_fermi_level": {"−1.5 to 0 eV": 1.3, "−0.3 to 0 eV": 1.52, "0 to 0.3 eV": 0.99, "0 to 1.5 eV": 0.22}, "shares_at_the_fermi_level_percent": {"Zr 4d": 42, "Ru 4d": 32, "Sb 5p": 19, "Sb 5s": 1, "the rest": 6}, "states_at_the_fermi_level_per_eV_per_atom_of_its_element": {"Zr 4d": 1.68, "Ru 4d": 1.26, "Sb 5s": 0.022, "Sb 5p": 0.77}}, "ground_state": {"method": "r²SCAN", "program": "our DFT code", "energy_above_hull_meV_per_atom": 60, "magnetic_order": "none"}, "notes_on_the_results": {"notes": ["Within 1.5 eV of the Fermi level the density of states, per eV and atom and averaged over about 0.1 eV, is highest (2.41) at the lower end of that range. Within 1.5 eV of the Fermi level it is lowest (0.000) at +1.10 eV."]}, "run_times": {"this_property": ["Our DFT code, r²SCAN single point with density of states (3 atoms, 10×10×10 k-mesh, 18×18×18 k-mesh for the density of states): 14 s on 4 vCPUs (AMD EPYC)."]}}